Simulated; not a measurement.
{"material": "amorphous SiO₂/largely crystalline HfO₂ with an oxide layer of 75% Zr and 25% La", "family": "dipole layers between amorphous silica and largely crystalline hafnia", "design": {"dopant": "La", "codopant": "Zr", "share": 75}, "added_cations_1e14_per_cm2": {"La": 1.81, "Zr": 5.44}, "method": "Learned potentials made this structure. NEP89 quenched the two films, and PET-MAD relaxed them, and then, with every mass set to 25 u, melted the middle of the stack at 5000 K, held it at 3200 K for 4.5 ps, cooled it to 1400 K in 9 ps and then to 100 K, and relaxed it. r²SCAN at 500 eV (PAW, Γ point, dipole correction) then relaxed it for up to 12 steps, towards 0.12 eV/Å. Atoms tagged 0 stayed where the potentials put them, and those tagged 2 moved as one body. The undoped stacks' and crystalline oxides' values were calculated beforehand in the DFT code, with the same PAW files. A threshold shift is the vacuum step of a blank, which is the same stack with a layer of HfO₂, less this stack's.", "check_against_measurements": "This method missed its check: for six elements, differences between mean shifts were 0.32 V off, where 0.25 was allowed and predicting no change gives 0.44. That supports a large change's direction, and not its size. The other quantities are unchecked. No measured shift was compared for Zr.", "limits": "There is no silicon channel, gate metal or fixed charge, and the layer was put at the interface by hand. The potentials have no explicit long-range electrostatics. PET-MAD's energies favour large dipoles more than r²SCAN's do, so it probably exaggerates differences between layers. The slab's free faces can set its gap. The melt's height is fixed by an assumed volume for each oxide, which the added thickness mostly repeats.", "note": "This is one small glass. Its step scatters from glass to glass by 0.6 to 1.2 V, depending on the layer, so only the mean of many is a prediction. A state's shares are as the DFT code divides it among the atoms, and another division would give other shares.", "zero_of_the_shifts": "The blank only adds HfO₂ to HfO₂, which should shift nothing, yet its vacuum step lies 0.26 ± 0.05 V from that of the stack with no layer, for an unknown cause. So the zero of these shifts is unsure by about that much, and those from the blank were mostly more negative than the measured ones. This layer's mean shift is negative from the blank and positive from the stack with no layer, so the calculation doesn't show which way it moves a threshold.", "threshold_shift_of_all_cells_V": {"mean": -0.254, "standard_error": 0.067, "cells": 128, "mean_from_the_stack_with_no_layer": 0.01}, "r2SCAN": {"vacuum_step_hafnia_less_silica_eV": -1.865, "slab_gap_eV": 4.188, "highest_filled_state_shares": {"Si": 0.01, "O": 0.93, "Hf": 0.02, "Zr": 0.03, "La": 0.02}, "lowest_empty_state_shares": {"Si": 0.02, "O": 0.36, "Hf": 0.06, "Zr": 0.56, "La": 0.01}, "threshold_shift_V": 0.171, "largest_force_left_eV_per_angstrom": 0.071, "dopants": {"La": {"effective_coordination_number": 3.89, "oxygen_bond_angstrom": 2.319, "share_of_its_oxygens_on_Si": 0.6, "share_of_its_oxygens_on_Hf": 0.3}, "Zr": {"effective_coordination_number": 5.05, "oxygen_bond_angstrom": 2.061, "share_of_its_oxygens_on_Si": 0.39, "share_of_its_oxygens_on_Hf": 0.39}}, "Si_O_Si_bridges": 41, "oxygens_on_one_Si": 14, "O_O_bonds": 0}, "structure_from_the_learned_potentials": {"cell_angstrom": [10.5, 10.5, 29.0], "elements": "Si O O O O O Si O O O O O Si Si O Si O O O Si O O O Si O Si Si Si O O Si Si O Si Si Si O O O Si Si O Si O O Si O O O O O Si O Si O O O O Si O Si O Si O O O O O O O O O O O O O O O Hf Hf O O O O O Hf Hf Hf Hf O O O O O O O Hf O Hf Hf O Hf O Hf Hf O O O O O Hf O O O O O O Hf O O O Hf O O Hf Hf O Hf O O Hf O Hf Hf O Hf O O O O O O Hf Hf Zr O O O O Zr O O O O Zr O O Zr O O Zr O La O Zr O La", "tags": "11011111001111111000010010000111011000100000100000101010101000101110011111122212122121211121221121222221222111211212211212111112221221221112221111111111111111111111111", "positions_angstrom": [[0.941, 1.894, 11.225], [2.759, 8.504, 12.772], [5.498, 1.942, 7.62], [5.02, 7.321, 12.165], [10.423, 1.866, 9.967], [3.364, 7.627, 10.172], [2.374, 6.689, 9.296], [1.144, 7.142, 17.822], [8.62, 5.064, 6.521], [3.021, 6.167, 7.827], [4.22, 1.701, 12.336], [6.269, 5.715, 10.557], [3.829, 8.296, 11.584], [7.653, 4.095, 12.825], [5.429, 6.825, 15.532], [2.077, 4.5, 14.573], [8.267, 7.442, 11.12], [2.45, 4.68, 5.618], [6.457, 4.384, 7.849], [3.416, 8.642, 6.082], [3.221, 0.674, 7.26], [8.351, 5.791, 9.028], [1.993, 8.897, 6.877], [6.089, 3.212, 6.798], [7.545, 4.943, 16.758], [8.752, 9.887, 7.143], [2.376, 6.126, 6.312], [6.188, 8.374, 7.632], [5.011, 3.895, 5.795], [4.041, 1.528, 9.723], [5.336, 5.736, 11.864], [3.67, 0.79, 11.111], [9.232, 0.253, 5.843], [7.898, 5.987, 10.572], [2.352, 4.767, 11.655], [0.744, 7.982, 7.404], [3.233, 3.182, 7.613], [9.786, 8.64, 7.315], [1.054, 7.568, 8.931], [7.53, 5.58, 7.636], [8.826, 3.444, 6.422], [0.48, 1.343, 7.46], [0.002, 1.269, 5.901], [3.533, 9.895, 5.051], [1.853, 5.547, 10.325], [3.462, 3.5, 6.014], [7.404, 2.807, 5.95], [4.726, 8.61, 7.015], [8.807, 0.345, 8.462], [3.287, 2.171, 5.107], [9.212, 6.859, 18.246], [3.953, 1.818, 8.162], [0.046, 1.605, 12.504], [2.821, 0.724, 5.654], [3.976, 4.891, 11.64], [9.991, 2.781, 5.494], [6.21, 4.959, 13.044], [9.069, 2.975, 7.964], [10.25, 6.899, 16.955], [6.768, 6.92, 7.214], [9.789, 1.638, 8.521], [0.836, 6.633, 6.474], [3.983, 2.101, 13.897], [7.237, 9.408, 6.969], [4.373, 9.818, 11.199], [2.052, 0.691, 11.122], [1.806, 3.255, 11.415], [3.229, 7.18, 5.4], [1.272, 0.677, 5.14], [8.442, 4.797, 11.587], [8.415, 4.134, 14.247], [6.196, 8.646, 9.206], [10.327, 5.468, 16.286], [8.996, 5.333, 20.327], [8.902, 0.034, 18.296], [10.039, 5.353, 23.9], [1.982, 5.358, 23.939], [7.55, 3.61, 22.131], [1.663, 1.502, 17.887], [0.834, 0.103, 23.52], [0.789, 10.066, 17.855], [10.076, 3.602, 21.942], [1.983, 8.852, 23.939], [6.698, 7.169, 18.444], [4.783, 5.364, 23.881], [10.274, 10.343, 19.83], [3.414, 8.857, 22.404], [0.012, 3.557, 19.829], [2.487, 5.312, 18.085], [5.373, 2.104, 14.708], [4.785, 1.864, 23.882], [3.549, 8.861, 20.224], [10.076, 7.104, 21.943], [4.825, 7.109, 21.922], [0.903, 1.581, 19.719], [7.397, 9.389, 16.57], [8.667, 5.36, 22.427], [3.217, 0.306, 18.281], [8.666, 1.86, 22.427], [0.834, 7.105, 23.521], [7.552, 7.112, 22.131], [6.075, 0.112, 23.514], [4.784, 8.862, 23.878], [2.549, 8.778, 18.282], [0.835, 3.604, 23.522], [2.296, 0.104, 22.121], [4.824, 3.608, 21.926], [2.722, 1.164, 14.39], [6.482, 0.627, 18.991], [0.89, 10.04, 15.001], [6.076, 3.611, 23.514], [8.968, 1.88, 20.258], [1.007, 5.372, 19.738], [7.224, 5.362, 23.944], [4.011, 1.938, 20.239], [2.298, 3.608, 22.124], [10.039, 8.86, 23.899], [7.292, 9.134, 18.72], [9.241, 3.661, 18.294], [1.985, 1.854, 23.939], [3.612, 6.988, 18.36], [6.076, 7.112, 23.511], [6.101, 5.472, 20.115], [9.073, 0.643, 14.632], [5.065, 7.232, 19.796], [7.633, 5.355, 18.76], [3.552, 5.289, 20.252], [3.415, 1.857, 22.407], [7.226, 1.864, 23.949], [7.548, 0.114, 22.132], [4.853, 3.796, 19.806], [7.223, 8.863, 23.945], [3.414, 5.359, 22.407], [4.728, 0.042, 19.774], [2.295, 7.107, 22.12], [8.666, 8.863, 22.425], [1.004, 8.725, 19.945], [2.573, 5.252, 15.922], [1.531, 3.474, 18.243], [4.823, 0.11, 21.926], [10.043, 1.854, 23.895], [10.074, 0.1, 21.94], [10.41, 7.023, 19.902], [7.885, 1.956, 18.445], [0.527, 1.442, 14.418], [3.101, 8.646, 16.293], [8.876, 8.797, 20.218], [4.802, 9.829, 14.698], [0.132, 1.67, 16.507], [2.824, 9.487, 14.536], [7.364, 2.516, 12.608], [3.453, 3.623, 14.182], [9.874, 8.13, 16.033], [6.947, 10.212, 12.888], [7.146, 1.155, 14.064], [0.837, 3.47, 14.761], [7.872, 2.161, 16.45], [9.569, 10.064, 16.32], [1.862, 5.298, 13.132], [6.653, 3.422, 18.92], [5.444, 8.638, 16.152], [6.129, 8.921, 20.358], [7.409, 9.454, 10.851], [4.2, 4.211, 17.892], [9.133, 3.841, 16.083], [5.096, 9.112, 18.118], [5.368, 4.681, 15.771]]}, "structure_after_r2SCAN": {"cell_angstrom": [10.5, 10.5, 29.0], "elements": "Si O O O O O Si O O O O O Si Si O Si O O O Si O O O Si O Si Si Si O O Si Si O Si Si Si O O O Si Si O Si O O Si O O O O O Si O Si O O O O Si O Si O Si O O O O O O O O O O O O O O O Hf Hf O O O O O Hf Hf Hf Hf O O O O O O O Hf O Hf Hf O Hf O Hf Hf O O O O O Hf O O O O O O Hf O O O Hf O O Hf Hf O Hf O O Hf O Hf Hf O Hf O O O O O O Hf Hf Zr O O O O Zr O O O O Zr O O Zr O O Zr O La O Zr O La", "tags": "11011111001111111000010010000111011000100000100000101010101000101110011111122212122121211121221121222221222111211212211212111112221221221112221111111111111111111111111", "positions_angstrom": [[0.939, 1.827, 11.163], [2.624, 8.321, 12.632], [5.498, 1.942, 7.62], [5.032, 7.3, 12.098], [10.424, 1.924, 9.935], [3.375, 7.522, 10.116], [2.332, 6.633, 9.272], [0.817, 6.861, 17.653], [8.62, 5.064, 6.521], [3.021, 6.167, 7.827], [4.062, 1.561, 12.335], [6.19, 5.59, 10.514], [3.774, 8.207, 11.521], [7.438, 3.848, 12.653], [5.147, 6.652, 15.3], [1.818, 4.333, 14.476], [8.161, 7.243, 11.264], [2.45, 4.68, 5.618], [6.457, 4.384, 7.849], [3.416, 8.642, 6.082], [3.221, 0.674, 7.26], [8.332, 5.766, 9.044], [1.993, 8.897, 6.877], [6.089, 3.212, 6.798], [7.28, 4.608, 16.56], [8.752, 9.887, 7.143], [2.376, 6.126, 6.312], [6.188, 8.374, 7.632], [5.011, 3.895, 5.795], [4.043, 1.495, 9.72], [5.275, 5.686, 11.828], [3.608, 0.699, 11.052], [9.232, 0.253, 5.843], [7.826, 5.845, 10.578], [2.259, 4.704, 11.613], [0.744, 7.982, 7.404], [3.233, 3.182, 7.613], [9.786, 8.64, 7.315], [1.038, 7.553, 8.931], [7.53, 5.58, 7.636], [8.826, 3.444, 6.422], [0.48, 1.343, 7.46], [0.002, 1.269, 5.901], [3.533, 9.895, 5.051], [1.784, 5.479, 10.275], [3.462, 3.5, 6.014], [7.404, 2.807, 5.95], [4.726, 8.61, 7.015], [8.807, 0.345, 8.462], [3.287, 2.171, 5.107], [8.886, 6.602, 18.033], [3.953, 1.818, 8.162], [0.007, 1.502, 12.403], [2.821, 0.724, 5.654], [3.869, 4.914, 11.683], [9.991, 2.781, 5.494], [6.128, 4.863, 12.995], [9.069, 2.975, 7.964], [9.936, 6.67, 16.752], [6.768, 6.92, 7.214], [9.789, 1.638, 8.521], [0.836, 6.633, 6.474], [3.762, 1.924, 13.879], [7.237, 9.408, 6.969], [4.31, 9.729, 11.157], [1.992, 0.583, 10.996], [1.834, 3.159, 11.365], [3.229, 7.18, 5.4], [1.272, 0.677, 5.14], [8.34, 4.591, 11.534], [8.149, 3.535, 14.096], [6.197, 8.606, 9.209], [9.966, 5.256, 16.041], [8.677, 5.049, 20.121], [8.62, -0.241, 18.119], [9.722, 5.053, 23.7], [1.665, 5.059, 23.739], [7.233, 3.311, 21.931], [1.399, 1.239, 17.739], [0.517, -0.197, 23.32], [0.501, 9.837, 17.682], [9.759, 3.303, 21.743], [1.666, 8.552, 23.74], [6.382, 6.87, 18.241], [4.467, 5.065, 23.681], [9.982, 10.07, 19.642], [3.097, 8.558, 22.205], [-0.286, 3.282, 19.653], [2.198, 5.042, 17.984], [5.144, 1.994, 14.703], [4.468, 1.564, 23.683], [3.256, 8.575, 20.028], [9.759, 6.805, 21.743], [4.508, 6.81, 21.723], [0.608, 1.308, 19.554], [7.148, 9.114, 16.411], [8.35, 5.061, 22.227], [2.932, 0.008, 18.102], [8.35, 1.561, 22.227], [0.517, 6.806, 23.322], [7.235, 6.813, 21.932], [5.758, -0.187, 23.315], [4.467, 8.562, 23.679], [2.244, 8.5, 18.086], [0.519, 3.304, 23.322], [1.979, -0.195, 21.922], [4.507, 3.308, 21.727], [2.505, 0.988, 14.373], [6.208, 0.328, 18.821], [0.652, 9.868, 14.92], [5.76, 3.312, 23.314], [8.662, 1.595, 20.066], [0.688, 5.105, 19.589], [6.907, 5.062, 23.744], [3.702, 1.643, 20.036], [1.982, 3.308, 21.925], [9.722, 8.561, 23.699], [7.018, 8.83, 18.531], [8.946, 3.378, 18.111], [1.669, 1.554, 23.739], [3.308, 6.728, 18.192], [5.76, 6.812, 23.312], [5.792, 5.173, 19.919], [8.916, 0.478, 14.441], [4.775, 6.949, 19.606], [7.325, 5.062, 18.558], [3.232, 4.971, 20.05], [3.098, 1.557, 22.208], [6.91, 1.564, 23.749], [7.231, -0.186, 21.933], [4.562, 3.491, 19.607], [6.907, 8.564, 23.745], [3.098, 5.06, 22.207], [4.446, -0.255, 19.576], [1.979, 6.808, 21.92], [8.349, 8.563, 22.226], [0.694, 8.446, 19.76], [2.278, 5.067, 15.836], [1.227, 3.211, 18.093], [4.506, -0.189, 21.726], [9.727, 1.554, 23.696], [9.758, -0.199, 21.74], [10.086, 6.758, 19.703], [7.583, 1.656, 18.266], [0.325, 1.269, 14.317], [2.813, 8.369, 16.129], [8.581, 8.503, 20.026], [4.477, 9.664, 14.581], [-0.164, 1.51, 16.396], [2.549, 9.275, 14.416], [6.965, 2.347, 12.298], [3.192, 3.444, 14.104], [9.616, 7.926, 15.848], [6.719, 10.15, 13.068], [7.005, 1.237, 14.019], [0.577, 3.306, 14.664], [7.609, 1.808, 16.264], [9.286, 9.86, 16.128], [1.648, 5.174, 13.064], [6.352, 3.125, 18.72], [5.203, 8.452, 15.948], [5.842, 8.618, 20.171], [7.198, 9.223, 11.074], [3.902, 3.927, 17.72], [8.954, 3.528, 15.955], [4.837, 8.846, 17.93], [5.081, 4.512, 15.633]]}, "run_times": ["melt and quench of 2 cells with the learned potential PET-MAD, 64 runs (167 atoms): 2,457 to 5,868 s each on 4 vCPUs (AMD EPYC, Intel Xeon).", "r²SCAN relaxation, 128 runs (167 atoms): 83 to 925 s each on 16 vCPUs (AMD EPYC, Intel Xeon).", "HSE06 single point, 4 runs (167 atoms): 431 to 597 s each on 16 vCPUs (AMD EPYC)."]}